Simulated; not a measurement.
{"property": "core-level binding energies and their shifts (XPS)", "surface": "β-Si₃N₄(0001) with 6.0 NH₂ and 6.0 NH per nm²", "species": "What this step leaves on the surface.", "step": "Next cycle's ligand exchange, on β-Si₃N₄(0001) with 6.0 NH₂ and 6.0 NH per nm²: first HfCl₄ binds at N–H and loses Cl as HCl; then NH₃ replaces the grafted group's Cl with NH₂, releasing HCl (three times); and in this step TiCl₄ binds at the grafted group's N–H and loses Cl as HCl", "equation": "Hf–N–H* + TiCl₄ → Hf–N–TiCl₃* + HCl", "notation": "A star marks what is bound to the surface. The atoms before a grafted atom count the surface's hydrogens that its ligands have taken, and it may be bonded to more.", "molecules": ["HfCl₄, hafnium tetrachloride", "NH₃, ammonia", "TiCl₄, titanium tetrachloride", "HCl, hydrogen chloride"], "structure_from": "r²SCAN+rVV10 in our DFT code relaxed it, after a search with a learned potential. Nothing here shows that the step occurs, and the product may have lower forms.", "series": ["Core levels after a step on β-Si₃N₄(0001) with 6.0 NH₂ and 6.0 NH per nm²: first HfCl₄ binds at N–H and loses Cl as HCl; then NH₃ replaces the grafted group's Cl with NH₂, releasing HCl (three times); and in this step TiL₄ binds at the grafted group's N–H and loses L as HL, changing the ligand L", "Core levels after a step on β-Si₃N₄(0001) with 6.0 NH₂ and 6.0 NH per nm², at a grafted M–NH₂: TiCl₄ binds at N–H and loses Cl as HCl, changing the hydroxide or amide that is grafted beneath"], "slab": "The slab was cut from the bulk crystal, with five atomic planes. Its lowest layers are held at the bulk's places, and their cut bonds are capped with H. Its top was annealed with the learned potential PET-MAD-S 1.6, and r²SCAN+rVV10 then chose among several forms. Here its cell has 45 Si, 72 N, 49 H, Hf, Ti and 3 Cl in all, on 1.50 nm², which makes 0.67 of the added species per nm². The crystal's own narrow channels run straight through the slab, to its held back.", "definition": "A binding energy is the energy that takes one electron out of that atom's core shell, with the other electrons relaxed and the nuclei held, as in the main line of an X-ray photoelectron spectrum (XPS). It counts from the clean face's vacuum level, with the substrate's own lines held where they are on the clean face, as spectra are aligned in practice. A measured spectrum counts from the sample's Fermi level, and so lies several eV lower, so it's the distances between the lines here, the substrate's included, that compare with one. A shift is this line less the other, so that a positive one is a higher binding energy. Its initial-state part is the change in the depth of the shell's Kohn–Sham level without a hole, and its final-state part is the rest, which is negative where the hole is better screened. Satellites, multiplets and vibrations are left out.", "method": "Plane-wave PAW DFT in VASP 6.6.1, in r²SCAN, HSE06 and PBEsol, all on that one structure, with a cutoff of 450 eV, real-space projectors, Gaussian smearing of 0.05 eV, the Γ point, and the Coulomb kernel cut off across the vacuum. The PAW files are Si_GW, N_GW, H, Hf_sv_GW, Ti_sv and Cl_GW. Each energy is the difference of two self-consistent total energies, with and without the hole (ΔSCF). The hole is spherical and has no spin, and the rest of the core is frozen. The runs have no spin. The electron leaves the slab. Our own classical correction turns the thin slab, with a hole in every cell, into a thick solid with one hole. It treats the hole as a charge in a layered dielectric (after Komsa and Pasquarello, Phys. Rev. Lett. 110, 095505, 2013), whose permittivity is the slab's own answer to a field in r²SCAN. With a hole the bands' fillings are held, with few or no empty bands, so VASP's warnings of too few bands and of their order are expected. The energy is minimised until a step gains under 3 meV, or for at most 16 steps (twice, if those still gain over 30), in PBEsol from the ground state's orbitals, and then in each other functional from the last one's. That aims at the state which grows out of the ground state, though where the hole pulls an empty level down, electrons can drift into it. Charges are Bader's, from critic2, and count the hole's own. They're only a rough guide to a shift, since a hole makes its atom's basin swell, and the border between two atoms of one element moves easily. So a species' gain of Bader electrons overstates what the hole draws from the slab, most of all where its atom is bonded to the surface. A bond here is a distance within about 0.4 Å of the sum of two covalent radii.", "scale": "The calculation gives only differences, so each functional is made to match one measured line of each element, which no shift depends on: Hf 4f7/2 at 14.2 eV from the Fermi level in hafnium (as given by the X-Ray Data Booklet), with HSE06 made to match r²SCAN on HfCl4 gas instead; Ti 2p3/2 at 453.8 eV from the Fermi level in titanium (as given by the X-Ray Data Booklet), with HSE06 made to match r²SCAN on TiCl4 gas instead; Cl 2p3/2 at 207.39 eV in HCl gas (as given by Beach, 1985); N 1s at 405.52 eV in NH3 gas (as given by Jana and Herbert, 2023); Si 2p3/2 at 107.1 eV in SiH4 gas (our estimate from the 107.3 eV that Ozaki et al., 2016 give for Si 2p, which we take for the doublet's centre). ", "known_errors": "Our lab check was on OH, water and small molecules on oxides, half of them on TiO₂. r²SCAN missed 14 measured shifts between two lines of one element in one sample by 0.30 eV on average, or 11% of their mean size (HSE06 by 0.31 eV and PBEsol by 0.29 eV), and by 1.1 at most, and had the right sign in 14 of the 14 of 0.2 eV or more. It missed 4 distances between lines of unlike elements by 0.34 eV on average, or 0.16% (HSE06 by 0.26 eV and PBEsol by 0.53 eV), and by 0.5 at most. That met our own marks. It had no case like this one, with such a species on this sort of substrate, so these values' errors may be larger. A transition metal's own line in a compound is less sure: r²SCAN missed 6 measured shifts of Ti, Cr, Fe and Co between gases by 0.45 eV on average, or 18% (HSE06 by 0.30 eV). The scale of Hf and Ti is set in a metallic crystal, and carries over to other materials less well. On such scales r²SCAN's binding energies of gases were off from measurements by -0.1 to +0.1 eV for Sn, -1.2 to -0.3 eV for Ti, -1.1 to -0.3 eV for Cr, +0.3 to +0.4 eV for Fe and +0.2 to +0.9 eV for Co (at most 0.3%), and no other element was tested. A distance between such a line and another element's has that error too, and shifts between like compounds should be surer. On the molecules by which we chose the PAW files, r²SCAN's shifts differed on average from those of all-electron PySCF, whose whole core relaxes, by 0.04 eV for Hf (2%; 3 molecules; 0.25 eV in the final-state part alone), 0.09 eV for Ti (3%; 3 molecules; 0.10 eV in the final-state part alone), 0.09 eV for Cl (3%; 7 molecules; 0.03 eV in the final-state part alone), 0.04 eV for N (1%; 8 molecules; 0.02 eV in the final-state part alone) and 0.18 eV for Si (7%; 6 molecules; 0.11 eV in the final-state part alone). In tests on a few insulators and semiconductors, a line moved by 0.03 eV on average and 0.16 at most with the holes twice as far apart, at the same coverage (21 holes, in PBEsol); by 0.03 eV on average and 0.10 at most with a thicker slab (9 holes, in PBEsol); by 0.01 eV on average and 0.08 at most with a finer k-mesh (15 holes, in PBEsol); by 0.03 eV on average and 0.13 at most with a cutoff of 600 eV and exact projectors (9 holes, in r²SCAN). Between our thin slabs of one compound, the distance of the substrate's own lines from each other varies by up to about 0.4 eV (0.7 in SrTiO₃). No shift of a surface species from a free molecule was checked against measurements, and such a one also has the error of the face's vacuum level. The lines are for this coverage, and include the field of the species in the other cells. In three PBEsol tests outside metals, a quarter of the coverage moved a line by 0.14 to 0.37 eV, or 14 to 27% of the species' change to the vacuum level. A line also depends on its structure: bonds 0.02 Å shorter moved one molecule's Hf 4f by 0.22 eV.", "substrate": {"about": "Its own lines are of a hole on one atom near the clean slab's middle, which is only 4 Å under its outermost atoms, moved by their initial-state shifts to the mean of that element's atoms there.", "binding_energy_eV": {"Si 2p3/2": {"r²SCAN": 104.67, "HSE06": 104.68, "PBEsol": 104.55}, "N 1s": {"r²SCAN": 400.42, "HSE06": 400.44, "PBEsol": 400.55}}, "standard_deviation_of_those_atoms'_levels_in_r²SCAN_eV": {"Si": 0.05, "N": 0.1}, "electronic_permittivity_in_the_slab's_middle_in_r²SCAN": 4.1, "change_of_the_vacuum_level_from_the_clean_face's_in_r²SCAN_eV": 1.67}, "lines": [{"line": "Hf 4f7/2", "atom": "Hf1", "which_is": "Hf in Cl3H6HfN3Ti, bonded to 3 N, and to 4 N of the surface", "atoms_like_it_with_itself": 1, "bond_lengths_ang": {"N": [2.05, 2.22, 2.23], "surface N": [2.1, 2.43, 2.44, 2.58]}, "height_over_the_clean_face's_outermost_heavy_atom_ang": 0.6, "binding_energy_eV": {"r²SCAN": 19.71, "HSE06": 19.66, "PBEsol": 19.32}, "shifts": [{"from": "free HfCl4's Hf bonded to 4 Cl", "eV": {"r²SCAN": -4.56, "HSE06": -4.61, "PBEsol": -4.57}, "initial-state_part_in_r²SCAN_eV": -3.31, "final-state_part_in_r²SCAN_eV": -1.25}], "in_r²SCAN": {"bader_charge_without_and_with_the_hole_e": [2.49, 2.54], "species'_gain_of_bader_electrons_with_the_hole": 0.48, "correction_for_the_hole's_images_already_included_eV": 2.22}}, {"line": "Ti 2p3/2", "atom": "Ti2", "which_is": "Ti in Cl3H6HfN3Ti, bonded to 2 N and 3 Cl, and to N of the surface", "atoms_like_it_with_itself": 1, "bond_lengths_ang": {"N": [2.1, 2.18], "Cl": [2.33, 2.33, 2.33], "surface N": [2.01]}, "height_over_the_clean_face's_outermost_heavy_atom_ang": 2.1, "rerun": "So r²SCAN and HSE06 were run again from r²SCAN's own ground state, which stops sooner, with less of that transfer, and those are the values here. Where a transfer is real, the first value may be the better one. PBEsol's correction for the images takes the new dipole too. At first r²SCAN gave 460.74 eV.", "doubt": "Its energy was slow to settle, probably as electrons drifted into a level that the hole pulls down. So every functional's value may include some or all of that transfer, and a measured line may be split, or lie higher. ", "binding_energy_eV": {"r²SCAN": 460.97, "HSE06": 461.09, "PBEsol": 460.54}, "shifts": [{"from": "free TiCl4's Ti bonded to 4 Cl", "eV": {"r²SCAN": -3.99, "HSE06": -3.86, "PBEsol": -4.02}, "initial-state_part_in_r²SCAN_eV": -2.36, "final-state_part_in_r²SCAN_eV": -1.63}], "in_r²SCAN": {"bader_charge_without_and_with_the_hole_e": [2.14, 1.85], "species'_gain_of_bader_electrons_with_the_hole": 0.5, "correction_for_the_hole's_images_already_included_eV": 2.3}}, {"line": "Cl 2p3/2", "atom": "Cl3", "which_is": "Cl in Cl3H6HfN3Ti, bonded to Ti", "atoms_like_it_with_itself": 1, "bond_lengths_ang": {"Ti": [2.33]}, "height_over_the_clean_face's_outermost_heavy_atom_ang": 4.4, "binding_energy_eV": {"r²SCAN": 201.41, "HSE06": 201.46, "PBEsol": 201.47}, "shifts": [{"from": "free TiCl4's Cl bonded to Ti", "eV": {"r²SCAN": -4.62, "HSE06": -4.6, "PBEsol": -4.56}, "initial-state_part_in_r²SCAN_eV": -3.57, "final-state_part_in_r²SCAN_eV": -1.05}], "in_r²SCAN": {"bader_charge_without_and_with_the_hole_e": [-0.64, 0.05], "species'_gain_of_bader_electrons_with_the_hole": 0.27, "correction_for_the_hole's_images_already_included_eV": 2.57}}, {"line": "Cl 2p3/2", "atom": "Cl4", "which_is": "Cl in Cl3H6HfN3Ti, bonded to Ti", "atoms_like_it_with_itself": 2, "bond_lengths_ang": {"Ti": [2.33]}, "hydrogen_bonds": ["accepted from N, 2.59 Å from the H", "accepted from N, 2.49 Å from the H"], "height_over_the_clean_face's_outermost_heavy_atom_ang": 1.9, "binding_energy_eV": {"r²SCAN": 201.84, "HSE06": 201.87, "PBEsol": 201.89}, "shifts": [{"from": "free TiCl4's Cl bonded to Ti", "eV": {"r²SCAN": -4.18, "HSE06": -4.2, "PBEsol": -4.14}, "initial-state_part_in_r²SCAN_eV": -3.08, "final-state_part_in_r²SCAN_eV": -1.1}], "in_r²SCAN": {"bader_charge_without_and_with_the_hole_e": [-0.66, 0.03], "species'_gain_of_bader_electrons_with_the_hole": 0.18, "range_of_the_like_atoms'_initial-state_shifts_from_this_one_eV": [0.0, 0.09], "correction_for_the_hole's_images_already_included_eV": 2.35}}, {"line": "N 1s", "atom": "N5", "which_is": "N in Cl3H6HfN3Ti, bonded to 2 H and Hf", "atoms_like_it_with_itself": 1, "bond_lengths_ang": {"H": [1.01, 1.01], "Hf": [2.05]}, "hydrogen_bonds": ["donated to N, 2.33 Å from the H"], "height_over_the_clean_face's_outermost_heavy_atom_ang": 1.4, "binding_energy_eV": {"r²SCAN": 401.11, "HSE06": 401.11, "PBEsol": 401.15}, "shifts": [{"from": "the substrate's own line", "eV": {"r²SCAN": 0.69, "HSE06": 0.68, "PBEsol": 0.6}, "initial-state_part_in_r²SCAN_eV": 0.15, "final-state_part_in_r²SCAN_eV": 0.54}, {"from": "free NH3's N bonded to 3 H", "eV": {"r²SCAN": -4.41, "HSE06": -4.41, "PBEsol": -4.37}, "initial-state_part_in_r²SCAN_eV": -1.57, "final-state_part_in_r²SCAN_eV": -2.84}], "in_r²SCAN": {"bader_charge_without_and_with_the_hole_e": [-1.43, -1.28], "species'_gain_of_bader_electrons_with_the_hole": 0.21, "correction_for_the_hole's_images_already_included_eV": 2.28}}, {"line": "N 1s", "atom": "N6", "which_is": "N in Cl3H6HfN3Ti, bonded to 2 H, Ti and Hf", "atoms_like_it_with_itself": 2, "bond_lengths_ang": {"H": [1.01, 1.01], "Ti": [2.1], "Hf": [2.23]}, "height_over_the_clean_face's_outermost_heavy_atom_ang": 1.8, "binding_energy_eV": {"r²SCAN": 401.6, "HSE06": 401.7, "PBEsol": 401.61}, "shifts": [{"from": "the substrate's own line", "eV": {"r²SCAN": 1.18, "HSE06": 1.27, "PBEsol": 1.06}, "initial-state_part_in_r²SCAN_eV": 0.74, "final-state_part_in_r²SCAN_eV": 0.44}, {"from": "free NH3's N bonded to 3 H", "eV": {"r²SCAN": -3.92, "HSE06": -3.81, "PBEsol": -3.91}, "initial-state_part_in_r²SCAN_eV": -0.97, "final-state_part_in_r²SCAN_eV": -2.95}], "in_r²SCAN": {"bader_charge_without_and_with_the_hole_e": [-1.39, -1.3], "species'_gain_of_bader_electrons_with_the_hole": 0.21, "correction_for_the_hole's_images_already_included_eV": 2.34}}, {"line": "N 1s", "atom": "N7", "which_is": "surface N bonded to H and Si, and to Ti and Hf of the species", "atoms_like_it_with_itself": 1, "bond_lengths_ang": {"H": [1.03], "Si": [1.74], "species Ti": [2.01], "species Hf": [2.58]}, "hydrogen_bonds": ["donated to N, 2.10 Å from the H"], "height_over_the_clean_face's_outermost_heavy_atom_ang": 0.1, "binding_energy_eV": {"r²SCAN": 400.41, "HSE06": 400.49, "PBEsol": 400.52}, "shifts": [{"from": "the substrate's own line", "eV": {"r²SCAN": -0.01, "HSE06": 0.05, "PBEsol": -0.03}, "initial-state_part_in_r²SCAN_eV": 0.22, "final-state_part_in_r²SCAN_eV": -0.23}], "in_r²SCAN": {"bader_charge_without_and_with_the_hole_e": [-1.75, -1.48], "correction_for_the_hole's_images_already_included_eV": 2.24}}, {"line": "N 1s", "atom": "N8", "which_is": "surface N bonded to 2 H and Si, and to Hf of the species", "atoms_like_it_with_itself": 1, "bond_lengths_ang": {"H": [1.02, 1.03], "Si": [1.77], "species Hf": [2.43]}, "hydrogen_bonds": ["donated to N, 1.91 Å from the H"], "height_over_the_clean_face's_outermost_heavy_atom_ang": 0.0, "binding_energy_eV": {"r²SCAN": 402.29, "HSE06": 402.32, "PBEsol": 402.26}, "shifts": [{"from": "the substrate's own line", "eV": {"r²SCAN": 1.87, "HSE06": 1.89, "PBEsol": 1.71}, "initial-state_part_in_r²SCAN_eV": 1.25, "final-state_part_in_r²SCAN_eV": 0.62}], "in_r²SCAN": {"bader_charge_without_and_with_the_hole_e": [-1.65, -1.44], "correction_for_the_hole's_images_already_included_eV": 2.14}}, {"line": "N 1s", "atom": "N9", "which_is": "surface N bonded to 2 H and Si, and to Hf of the species", "atoms_like_it_with_itself": 1, "bond_lengths_ang": {"H": [1.02, 1.02], "Si": [1.79], "species Hf": [2.44]}, "height_over_the_clean_face's_outermost_heavy_atom_ang": 0.1, "binding_energy_eV": {"r²SCAN": 402.79, "HSE06": 402.84, "PBEsol": 402.74}, "shifts": [{"from": "the substrate's own line", "eV": {"r²SCAN": 2.37, "HSE06": 2.4, "PBEsol": 2.19}, "initial-state_part_in_r²SCAN_eV": 1.64, "final-state_part_in_r²SCAN_eV": 0.73}], "in_r²SCAN": {"bader_charge_without_and_with_the_hole_e": [-1.6, -1.41], "correction_for_the_hole's_images_already_included_eV": 2.16}}, {"line": "N 1s", "atom": "N10", "which_is": "surface N bonded to 2 Si, and to Hf of the species", "atoms_like_it_with_itself": 1, "bond_lengths_ang": {"Si": [1.68, 1.71], "species Hf": [2.1]}, "height_over_the_clean_face's_outermost_heavy_atom_ang": -1.5, "binding_energy_eV": {"r²SCAN": 399.58, "HSE06": 399.62, "PBEsol": 399.77}, "shifts": [{"from": "the substrate's own line", "eV": {"r²SCAN": -0.84, "HSE06": -0.82, "PBEsol": -0.78}, "initial-state_part_in_r²SCAN_eV": -0.65, "final-state_part_in_r²SCAN_eV": -0.19}], "in_r²SCAN": {"bader_charge_without_and_with_the_hole_e": [-2.15, -1.63], "correction_for_the_hole's_images_already_included_eV": 2.09}}], "agreement_of_the_functionals": {"shifts_whose_sign_they_agree_on": 11, "shifts_whose_sign_they_disagree_on": 0, "other_shifts_within_0.1_eV_of_zero_in_one_or_more": 1, "their_mean_span": "0.11 eV, or 4% of the shifts' mean size"}, "clean_face's_top_atoms'_binding_energies_in_r²SCAN_eV": ["N bonded to 2 H and Si, 0.0 Å deep: 402.16", "N bonded to H and 2 Si, 1.5 Å deep: 400.95", "N bonded to 3 Si, 1.2 Å deep: 400.59", "N bonded to 3 Si, 2.9 Å deep: 400.64"], "structure": {"about": "In Å, with z along the outward normal. The atoms with lines are numbered, and the rest of the species and the slab's nearest atoms follow.", "cell_ang": [[13.158, 0.0, 0.0], [-6.579, 11.395, 0.0], [0.0, 0.0, 23.0]], "atoms": ["Hf1 0.00 0.00 0.00", "Ti2 2.47 -1.33 1.48", "Cl3 2.45 -1.00 3.78", "Cl4 4.69 -0.65 1.36", "N5 -1.65 0.88 0.83", "N6 1.75 0.63 1.24", "N7 2.13 -1.36 -0.51", "N8 0.51 2.29 -0.64", "N9 -1.60 -1.76 -0.52", "N10 0.30 -0.23 -2.07", "H 0.13 -1.13 2.60", "H -2.16 1.69 0.49", "H -2.14 0.54 1.65", "N 0.30 -1.45 1.65", "H 0.06 -2.44 1.65", "H 1.62 1.03 2.16", "H 2.45 1.17 0.75", "Cl 2.65 -3.65 1.56", "H -2.37 -1.38 0.03", "H -1.24 -2.53 0.03", "H 0.94 2.64 0.21", "H 1.95 -2.35 -0.71", "H -0.29 2.89 -0.83", "Si -0.69 -0.29 -3.44", "Si 1.97 -0.53 -2.03", "Si 1.60 2.38 -2.03", "Si -2.22 -2.50 -2.03", "H 4.60 1.70 0.27", "H -2.12 2.88 -1.47", "N -4.08 2.49 -0.56", "H -4.12 3.11 0.24", "H 6.56 -0.75 -0.29", "H -4.55 1.62 -0.34", "H -3.37 0.24 -1.27", "H 1.09 -5.30 0.26", "N 2.67 1.04 -1.86", "H 4.79 -0.88 -1.28", "H 4.22 -5.40 0.23", "N -1.75 1.09 -3.39", "N -1.56 -4.07 -2.07", "N 2.44 -1.36 -3.47", "N -3.91 -2.71 -1.85"]}, "run_times": ["the ground state of a slab in VASP, in PBEsol and then r²SCAN and then HSE06, with its answer to a field (171 atoms): 2,132 s on 16 vCPUs (Intel Xeon).", "a core hole of a slab in VASP, in PBEsol and then r²SCAN and then HSE06, 10 runs (171 atoms): 833 to 1,511 s each on 16 vCPUs (AMD EPYC, Intel Xeon).", "a core hole of a slab in VASP, in r²SCAN and then HSE06 (171 atoms): 1,237 s on 16 vCPUs (Intel Xeon)."]}